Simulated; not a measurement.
{"formula": "Zn2InO2(PO4)", "space_group": "C2/c", "property": "Seebeck coefficient against doping and temperature", "of": {"carriers": "holes"}, "method": {"name": "Boltzmann equation at a constant relaxation time, on HSE06's bands with spin–orbit coupling, as our own script fitted them to its levels and r²SCAN's", "program": "The DFT code and BoltzTraP2 26.3.1", "known_error": "In our only tests with gaps over 1 eV in r²SCAN, on three oxides and TiCoSb, whose gaps reach 2.2 eV, it fell short of all 14 measured coefficients, typically by a third."}, "notes": ["BoltzTraP2 interpolated the bands from 221 k-points that symmetry leaves distinct, and misses further points near the edges by about 1 meV.", "Each mass is that of one parabolic band with as many holes and the same conductivity or Seebeck coefficient.", "The values without an axis are for grains of all orientations side by side. In so low a symmetry the axes are the conductivity's principal ones, which are found anew at each doping and temperature.", "While one sign of carrier conducts, the coefficient depends on how the relaxation time changes with energy, and not on its length. The second set of values has scattering in proportion to the density of states, which in doped crystals missed measurements by more, nearly always falling short, and sometimes had the wrong sign.", "Doping only moves the Fermi level in the static crystal's bands, which is crude at 10²¹ per cm³. Phonon drag and polarons are left out, and whether the crystal can be so doped or so heated isn't calculated.", "The remaining notes are on the crystal's structure and ground state.", "The gap in r²SCAN is typically 20 to 30% too narrow, by our tests."], "caution": "Some of these results are doubtful; see the notes after them.", "structure": {"cell": {"a": 11.473, "b": 6.41, "c": 6.545, "beta": 105.05}, "sites": [["Zn", "8f", 0.2326, 0.0837, 0.1397], ["In", "4e", 0, 0.8083, 0.25], ["P", "4e", 0, 0.3308, 0.25], ["O", "8f", 0.039, 0.1817, 0.0942], ["O", "8f", 0.1018, 0.4732, 0.3688], ["O", "8f", 0.1861, 0.1319, 0.8147]], "relaxed_in": "r²SCAN", "starting_structure": "a calculated one from the Alexandria database"}, "values": {"net_doping_per_cm3": [1e+18, 1e+19, 1e+20, 1e+21], "seebeck_coefficient_microvolt_per_K": {"300 K": [698, 500, 306, 140], "600 K": [789, 591, 394, 201], "900 K": [830, 631, 433, 237]}, "seebeck_coefficient_with_scattering_by_density_of_states_microvolt_per_K": {"300 K": [614, 416, 223, 70], "600 K": [726, 528, 331, 149], "900 K": [784, 586, 388, 197]}, "seebeck_coefficient_by_axis_microvolt_per_K": {"best conducting": {"300 K": [693, 495, 301, 134], "600 K": [786, 588, 391, 199], "900 K": [828, 629, 431, 235]}, "second": {"300 K": [698, 500, 306, 134], "600 K": [783, 585, 387, 194], "900 K": [824, 625, 427, 231]}, "third": {"300 K": [728, 530, 340, 186], "600 K": [821, 623, 425, 229], "900 K": [854, 656, 457, 259]}}, "conductivity_over_relaxation_time_1e18_per_ohm_m_s": {"300 K": [0.011, 0.11, 1.0, 8.7], "600 K": [0.0074, 0.074, 0.73, 6.7], "900 K": [0.0057, 0.057, 0.57, 5.3]}, "conductivity_over_relaxation_time_by_axis_1e18_per_ohm_m_s": {"best conducting": {"300 K": [0.017, 0.17, 1.7, 14], "600 K": [0.012, 0.12, 1.1, 10], "900 K": [0.0088, 0.088, 0.87, 8.2]}, "second": {"300 K": [0.012, 0.12, 1.2, 9.8], "600 K": [0.0081, 0.08, 0.8, 7.2], "900 K": [0.006, 0.06, 0.6, 5.5]}, "third": {"300 K": [0.0028, 0.028, 0.28, 2.7], "600 K": [0.0026, 0.026, 0.26, 2.6], "900 K": [0.0023, 0.023, 0.23, 2.2]}}, "fermi_level_below_the_valence_band_top_eV": {"300 K": [-0.14, -0.08, -0.02, 0.05], "600 K": [-0.36, -0.24, -0.12, 0.01], "900 K": [-0.59, -0.41, -0.23, -0.05]}, "conductivity_mass_in_electron_masses": {"300 K": [2.6, 2.6, 2.7, 3.2], "600 K": [3.8, 3.8, 3.9, 4.2], "900 K": [4.9, 5.0, 5.0, 5.3]}, "seebeck_mass_in_electron_masses": {"300 K": [4.9, 4.9, 5.0, 5.5], "600 K": [4.9, 4.9, 4.9, 4.9], "900 K": [4.5, 4.5, 4.5, 4.4]}, "highest_power_factor_over_relaxation_time_1e10_W_per_m_K2_s": {"300 K": 17, "600 K": 27, "900 K": 30}, "doping_at_that_power_factor_per_cm3": {"300 K": 9e+20, "600 K": 1e+21, "900 K": 1e+21}, "seebeck_coefficient_at_that_power_factor_microvolt_per_K": {"300 K": 144, "600 K": 201, "900 K": 237}, "gap_of_these_bands_eV": 4.07}, "ground_state": {"method": "r²SCAN", "program": "dft", "energy_above_hull_meV_per_atom": 36, "magnetic_order": "none"}, "notes_on_the_results": {"notes": ["The bands are r²SCAN's, corrected by a fit to HSE06's own levels at 38 k-points. Near the edges the fit misses a point that is left out of it by about 6 meV, on average.", "The bands have a gap of 4.07 eV, against a gap of 2.80 eV in r²SCAN with spin–orbit coupling.", "Within 0.3 eV of their top, the valence bands have maxima at the zone-boundary point k = (1, 0, −0.5) (one valley, shared by 2 bands), at a point near k = (0.5, 0, −0.02) (2 valleys, 0.26 eV lower) and at a point near k = (0.79, 0.29, −0.48) (4 valleys, 0.30 eV lower). Here k is in the reciprocal axes of the conventional cell. Valleys with a barrier of under 15 meV between them count as one.", "The highest power factor is sought among the dopings of 10¹⁷ to 10²¹ per cm³ that give the coefficient the carriers' own sign, and leave the Fermi level within 0.5 eV of the gap. At 600 and 900 K it is still rising at one of those limits."]}, "run_times": {"this_property": ["r²SCAN+SOC single point with band energies, 6 runs (20 atoms, 48 k-points): from 15 s (bands at 48 k-points) to 54 s (bands at 75 k-points) on 16 vCPUs, summing to 3.0 min.", "Gaussian-process model of a hybrid's correction to the bands, 3 runs: 2 s each on 4 vCPUs (Intel Xeon), summing to 6 s.", "HSE06+SOC single point with band energies, 2 runs (20 atoms, 18 k-points, light settings): 3.4 min (bands at 12 k-points) and 3.4 min (bands at 18 k-points) on 16 vCPUs (Intel Xeon).", "BoltzTraP2, band interpolation and Boltzmann transport (20 atoms, 11 bands, 221 irreducible k-points): 5 s on 4 vCPUs (Intel Xeon).", "BoltzTraP2, band interpolation and search for valleys (20 atoms, 11 bands, 221 irreducible k-points): 2 s on 4 vCPUs (Intel Xeon).", "Together these used 2.6 vCPU-hours."]}}